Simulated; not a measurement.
{"material": "amorphous SiO₂/largely crystalline HfO₂ with an oxide layer of 75% Ba and 25% Ge", "family": "dipole layers between amorphous silica and largely crystalline hafnia", "design": {"dopant": "Ba", "codopant": "Ge", "share": 25}, "added_cations_1e14_per_cm2": {"Ba": 5.44, "Ge": 1.81}, "method": "Learned potentials made this structure. NEP89 quenched the two films, and PET-MAD relaxed them, and then, with every mass set to 25 u, melted the middle of the stack at 5000 K, held it at 3200 K for 4.5 ps, cooled it to 1400 K in 9 ps and then to 100 K, and relaxed it. r²SCAN at 500 eV (PAW, Γ point, dipole correction) then relaxed it for up to 12 steps, towards 0.12 eV/Å. Atoms tagged 0 stayed where the potentials put them, and those tagged 2 moved as one body. The undoped stacks' and crystalline oxides' values were calculated beforehand in the DFT code, with the same PAW files. A threshold shift is the vacuum step of a blank, which is the same stack with a layer of HfO₂, less this stack's.", "check_against_measurements": "This method missed its check: for six elements, differences between mean shifts were 0.32 V off, where 0.25 was allowed and predicting no change gives 0.44. That supports a large change's direction, and not its size. The other quantities are unchecked. No measured shift was compared for Ba. No measured shift was compared for Ge.", "limits": "There is no silicon channel, gate metal or fixed charge, and the layer was put at the interface by hand. The potentials have no explicit long-range electrostatics. PET-MAD's energies favour large dipoles more than r²SCAN's do, so it probably exaggerates differences between layers. The slab's free faces can set its gap. The melt's height is fixed by an assumed volume for each oxide, which the added thickness mostly repeats.", "note": "This is one small glass. Its step scatters from glass to glass by 0.6 to 1.2 V, depending on the layer, so only the mean of many is a prediction. A state's shares are as the DFT code divides it among the atoms, and another division would give other shares.", "zero_of_the_shifts": "The blank only adds HfO₂ to HfO₂, which should shift nothing, yet its vacuum step lies 0.26 ± 0.05 V from that of the stack with no layer, for an unknown cause. So the zero of these shifts is unsure by about that much, and those from the blank were mostly more negative than the measured ones.", "threshold_shift_of_all_cells_V": {"mean": -1.152, "standard_error": 0.093, "cells": 126, "mean_from_the_stack_with_no_layer": -0.889}, "r2SCAN": {"vacuum_step_hafnia_less_silica_eV": 0.212, "slab_gap_eV": 3.907, "highest_filled_state_shares": {"O": 0.94, "Si": 0.0, "Hf": 0.05, "Ge": 0.0, "Ba": 0.0}, "lowest_empty_state_shares": {"O": 0.66, "Si": 0.12, "Hf": 0.12, "Ge": 0.02, "Ba": 0.07}, "threshold_shift_V": -1.834, "largest_force_left_eV_per_angstrom": 0.112, "dopants": {"Ba": {"effective_coordination_number": 5.34, "oxygen_bond_angstrom": 2.712, "share_of_its_oxygens_on_Si": 0.58, "share_of_its_oxygens_on_Hf": 0.46}, "Ge": {"effective_coordination_number": 3.96, "oxygen_bond_angstrom": 1.761, "share_of_its_oxygens_on_Si": 0.0, "share_of_its_oxygens_on_Hf": 0.75}}, "Si_O_Si_bridges": 44, "oxygens_on_one_Si": 8, "O_O_bonds": 0}, "structure_from_the_learned_potentials": {"cell_angstrom": [10.5, 10.5, 29.0], "elements": "O Si O Si O O O Si Si Si Si O O O O O O O Si O O O O O O O O Si Si O O O Si Si Si Si O O O O O Si O Si Si O O Si O O O Si Si Si O O Si O O O O O O O O O O Si Si O O Si O O O O Hf O Hf O Hf O O O O O O O Hf O O O O Hf O Hf Hf Hf Hf Hf O O O O O O O O Hf Hf O O O O O O O O Hf Hf O O Hf O Hf O O Hf O Hf O Hf O O Hf O Hf O Hf Hf O Hf O O Ge O O O Ge O O Ba O Ba O Ba Ba O Ba Ba O O", "tags": "111000110111011110001100110111010010110011110001111000000001000001000001122112111111121221121221221122221211112111222112122222222112112122121122111111111111111111", "positions_angstrom": [[8.716, 5.211, 12.407], [4.829, 5.301, 12.39], [6.242, 2.909, 9.266], [8.991, 2.382, 6.195], [5.299, 9.043, 7.094], [9.316, 6.219, 5.109], [8.162, 0.54, 14.954], [9.39, 1.685, 11.124], [4.609, 7.704, 7.677], [2.146, 5.316, 11.061], [3.716, 0.247, 11.878], [1.661, 9.73, 9.386], [9.418, 9.768, 7.456], [9.763, 3.223, 10.924], [7.005, 5.458, 9.506], [2.557, 6.827, 10.586], [4.48, 5.046, 9.306], [3.86, 3.095, 7.982], [1.38, 1.75, 6.554], [6.755, 5.609, 5.101], [3.24, 4.898, 12.185], [4.665, 7.846, 9.296], [10.026, 8.776, 5.108], [5.055, 3.831, 5.842], [5.691, 4.27, 11.458], [8.155, 1.302, 10.08], [8.08, 2.36, 7.549], [3.92, 7.676, 10.745], [9.69, 4.849, 11.235], [8.337, 9.267, 13.023], [10.437, 7.407, 7.307], [5.271, 0.605, 12.076], [5.292, 5.45, 5.775], [2.692, 6.386, 6.126], [2.501, 0.597, 9.196], [8.342, 5.941, 8.735], [4.965, 6.853, 11.733], [9.548, 5.543, 9.732], [0.071, 2.704, 6.467], [8.96, 0.892, 5.49], [2.072, 4.363, 9.73], [0.579, 9.594, 10.615], [0.708, 5.268, 11.764], [9.06, 0.049, 13.67], [9.948, 10.167, 5.958], [8.339, 5.241, 7.294], [8.464, 3.611, 5.276], [7.282, 1.764, 8.795], [0.058, 0.654, 10.762], [0.993, 8.886, 11.928], [3.84, 7.789, 15.264], [4.161, 2.634, 6.46], [5.199, 0.071, 7.609], [8.218, 5.172, 5.675], [0.951, 0.298, 5.956], [2.693, 2.35, 5.788], [10.4, 7.28, 5.676], [2.547, 5.174, 7.219], [3.906, 0.121, 8.587], [9.89, 8.76, 9.839], [8.208, 7.57, 8.575], [5.4, 6.366, 7.142], [3.919, 6.022, 5.092], [6.625, 0.3, 8.317], [1.715, 1.569, 8.117], [2.921, 1.107, 10.689], [4.995, 1.237, 6.483], [9.597, 8.398, 8.306], [3.162, 4.442, 8.547], [3.12, 7.67, 7.02], [1.366, 6.71, 5.274], [5.872, 4.383, 9.857], [2.057, 7.514, 18.678], [1.63, 9.766, 23.904], [1.631, 6.268, 23.908], [10.135, 4.38, 18.175], [3.923, 4.414, 19.631], [1.629, 2.765, 23.905], [9.012, 1.486, 16.472], [6.856, 7.881, 17.705], [6.325, 9.738, 18.326], [4.472, 6.297, 20.041], [2.72, 2.488, 19.495], [5.339, 1.137, 18.264], [7.9, 6.402, 20.243], [4.036, 4.518, 21.895], [7.83, 9.566, 19.778], [9.285, 4.524, 21.894], [2.781, 8.017, 23.48], [10.302, 9.721, 20.262], [2.683, 10.026, 19.908], [9.289, 8.016, 21.895], [5.564, 9.959, 15.968], [2.778, 1.016, 23.477], [6.556, 1.018, 22.091], [0.959, 2.902, 18.627], [0.195, 9.766, 22.375], [5.446, 6.268, 22.379], [3.535, 8.227, 19.733], [9.068, 7.939, 19.883], [9.282, 1.022, 21.892], [1.31, 4.518, 22.09], [9.322, 9.77, 23.843], [9.32, 2.77, 23.844], [2.217, 4.686, 18.431], [9.323, 6.268, 23.85], [9.406, 7.139, 17.961], [10.482, 6.211, 20.2], [0.814, 6.176, 18.008], [8.891, 4.682, 19.836], [6.56, 4.519, 22.089], [3.169, 2.541, 15.183], [10.488, 2.805, 20.293], [4.943, 4.102, 17.947], [4.032, 1.017, 21.894], [6.882, 6.267, 23.908], [4.072, 9.769, 23.852], [2.531, 10.18, 16.045], [9.09, 0.767, 19.734], [8.027, 1.018, 23.476], [5.271, 9.722, 20.179], [4.072, 6.265, 23.848], [8.032, 8.017, 23.479], [1.315, 8.017, 22.089], [2.778, 4.515, 23.479], [6.879, 2.77, 23.906], [6.562, 8.016, 22.09], [5.442, 2.769, 22.378], [6.881, 9.766, 23.905], [3.987, 0.961, 19.828], [0.255, 2.295, 15.716], [5.443, 9.766, 22.38], [7.99, 2.736, 19.66], [10.334, 1.266, 18.146], [0.193, 2.768, 22.375], [7.485, 4.912, 18.263], [8.03, 4.518, 23.478], [1.307, 1.017, 22.088], [1.859, 1.164, 14.897], [0.195, 6.269, 22.379], [5.233, 2.858, 20.251], [6.516, 2.886, 18.275], [4.037, 8.023, 21.897], [4.069, 2.767, 23.847], [7.796, 6.441, 17.433], [0.081, 10.47, 14.247], [8.878, 1.356, 12.624], [5.27, 5.29, 13.895], [4.002, 9.2, 16.264], [1.021, 6.093, 16.049], [7.886, 6.164, 15.743], [9.59, 4.632, 14.769], [2.882, 0.44, 13.259], [6.977, 9.407, 10.87], [7.589, 2.837, 16.481], [3.545, 5.036, 15.883], [5.606, 1.692, 14.458], [7.892, 0.594, 17.923], [6.468, 7.732, 14.444], [1.367, 8.166, 14.2], [4.361, 8.857, 17.969], [3.803, 9.134, 11.402]]}, "structure_after_r2SCAN": {"cell_angstrom": [10.5, 10.5, 29.0], "elements": "O Si O Si O O O Si Si Si Si O O O O O O O Si O O O O O O O O Si Si O O O Si Si Si Si O O O O O Si O Si Si O O Si O O O Si Si Si O O Si O O O O O O O O O O Si Si O O Si O O O O Hf O Hf O Hf O O O O O O O Hf O O O O Hf O Hf Hf Hf Hf Hf O O O O O O O O Hf Hf O O O O O O O O Hf Hf O O Hf O Hf O O Hf O Hf O Hf O O Hf O Hf O Hf Hf O Hf O O Ge O O O Ge O O Ba O Ba O Ba Ba O Ba Ba O O", "tags": "111000110111011110001100110111010010110011110001111000000001000001000001122112111111121221121221221122221211112111222112122222222112112122121122111111111111111111", "positions_angstrom": [[8.641, 5.202, 12.251], [4.797, 5.349, 12.381], [6.247, 2.91, 9.278], [8.991, 2.382, 6.195], [5.299, 9.043, 7.094], [9.316, 6.219, 5.109], [8.04, 0.476, 14.885], [9.352, 1.705, 11.111], [4.609, 7.704, 7.677], [2.122, 5.333, 11.035], [3.696, 0.271, 11.863], [1.621, 9.775, 9.392], [9.418, 9.768, 7.456], [9.795, 3.211, 10.834], [7.01, 5.456, 9.505], [2.538, 6.827, 10.516], [4.487, 5.045, 9.283], [3.86, 3.095, 7.982], [1.38, 1.75, 6.554], [6.755, 5.609, 5.101], [3.216, 4.925, 12.155], [4.654, 7.847, 9.286], [10.026, 8.776, 5.108], [5.055, 3.831, 5.842], [5.664, 4.301, 11.462], [8.176, 1.275, 10.033], [8.08, 2.36, 7.549], [3.874, 7.704, 10.727], [9.691, 4.831, 11.16], [8.346, 9.345, 12.864], [10.437, 7.407, 7.307], [5.258, 0.599, 12.036], [5.292, 5.45, 5.775], [2.692, 6.386, 6.126], [2.502, 0.61, 9.2], [8.342, 5.941, 8.735], [4.921, 6.89, 11.711], [9.59, 5.535, 9.659], [0.071, 2.704, 6.467], [8.96, 0.892, 5.49], [2.068, 4.356, 9.718], [0.559, 9.588, 10.638], [0.683, 5.265, 11.726], [8.945, 0.16, 13.56], [9.948, 10.167, 5.958], [8.339, 5.241, 7.294], [8.464, 3.611, 5.276], [7.277, 1.765, 8.792], [0.011, 0.622, 10.892], [1.024, 8.804, 11.884], [3.566, 7.958, 15.074], [4.161, 2.634, 6.46], [5.199, 0.071, 7.609], [8.218, 5.172, 5.675], [0.951, 0.298, 5.956], [2.693, 2.35, 5.788], [10.4, 7.28, 5.676], [2.547, 5.174, 7.219], [3.906, 0.121, 8.587], [9.874, 8.775, 9.832], [8.208, 7.57, 8.575], [5.4, 6.366, 7.142], [3.919, 6.022, 5.092], [6.625, 0.3, 8.317], [1.715, 1.569, 8.117], [2.92, 1.153, 10.669], [4.995, 1.237, 6.483], [9.597, 8.398, 8.306], [3.162, 4.442, 8.547], [3.12, 7.67, 7.02], [1.366, 6.71, 5.274], [5.869, 4.39, 9.866], [1.79, 7.632, 18.436], [1.327, 9.893, 23.676], [1.328, 6.395, 23.68], [9.838, 4.497, 17.938], [3.637, 4.515, 19.403], [1.325, 2.892, 23.677], [8.754, 1.616, 16.337], [6.569, 8.054, 17.305], [6.02, 9.888, 18.092], [4.187, 6.401, 19.815], [2.413, 2.585, 19.224], [4.98, 1.259, 18.014], [7.613, 6.557, 19.954], [3.732, 4.645, 21.667], [7.563, 9.664, 19.456], [8.981, 4.65, 21.666], [2.478, 8.143, 23.252], [9.995, 9.863, 20.051], [2.395, 10.111, 19.72], [8.985, 8.143, 21.667], [5.292, 10.14, 15.78], [2.474, 1.143, 23.249], [6.252, 1.146, 21.863], [0.66, 3.001, 18.357], [-0.108, 9.893, 22.147], [5.142, 6.394, 22.151], [3.255, 8.33, 19.519], [8.82, 8.074, 19.656], [8.978, 1.149, 21.664], [1.007, 4.645, 21.862], [9.018, 9.897, 23.615], [9.016, 2.897, 23.616], [1.928, 4.8, 18.228], [9.02, 6.395, 23.622], [9.152, 7.305, 17.722], [10.196, 6.336, 19.962], [0.54, 6.281, 17.823], [8.591, 4.814, 19.601], [6.256, 4.646, 21.861], [2.97, 2.728, 14.983], [10.207, 2.933, 20.046], [4.668, 4.195, 17.731], [3.728, 1.144, 21.666], [6.579, 6.394, 23.68], [3.769, 9.896, 23.624], [2.284, 10.361, 15.955], [8.775, 0.903, 19.557], [7.723, 1.145, 23.248], [4.999, 9.858, 19.943], [3.769, 6.392, 23.62], [7.728, 8.144, 23.251], [1.012, 8.144, 21.861], [2.474, 4.642, 23.251], [6.576, 2.897, 23.678], [6.259, 8.143, 21.862], [5.138, 2.896, 22.15], [6.578, 9.893, 23.677], [3.661, 1.072, 19.604], [0.09, 2.409, 15.721], [5.14, 9.894, 22.152], [7.676, 2.908, 19.482], [10.006, 1.328, 17.992], [-0.111, 2.895, 22.148], [7.22, 5.052, 17.983], [7.726, 4.645, 23.25], [1.003, 1.144, 21.86], [1.69, 1.324, 14.771], [-0.109, 6.396, 22.151], [4.938, 2.96, 20.017], [6.232, 2.965, 18.068], [3.734, 8.15, 21.67], [3.766, 2.894, 23.619], [7.546, 6.601, 17.195], [-0.009, 10.68, 14.033], [8.707, 1.504, 12.583], [5.206, 5.344, 13.889], [3.742, 9.359, 16.078], [0.767, 6.171, 15.866], [7.733, 6.362, 15.499], [9.346, 4.716, 14.679], [2.852, 0.509, 13.219], [6.94, 9.353, 10.815], [7.341, 2.961, 16.203], [3.309, 5.204, 15.733], [5.409, 1.921, 14.333], [7.493, 0.901, 17.778], [6.266, 8.007, 14.395], [1.053, 8.27, 14.247], [4.096, 8.96, 17.761], [3.761, 9.172, 11.341]]}, "run_times": ["melt and quench of 2 cells with the learned potential PET-MAD, 64 runs (162 atoms): 2,371 to 5,927 s each on 4 vCPUs (AMD EPYC, Intel Xeon).", "r²SCAN relaxation, 126 runs (162 atoms): 121 to 983 s each on 16 vCPUs (AMD EPYC, Intel Xeon).", "HSE06 single point, 4 runs (162 atoms): 377 to 1,024 s each on 16 vCPUs (AMD EPYC, Intel Xeon).", "r²SCAN relaxation (162 atoms): 635 s on 16 vCPUs (AMD EPYC)."]}